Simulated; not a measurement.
{"formula": "RbCaF3", "space_group": "Pm-3m", "property": "the elastic constants, and the bulk, shear and Young's moduli, in a hybrid", "method": {"name": "small strains in a hybrid, starting from the crystal as relaxed in r²SCAN0", "program": "dft", "run_in": "r²SCAN0", "as_run": ["The DFT code strained the relaxed crystal in r²SCAN0. Its stresses are corrected for a coarse k-mesh by runs of r²SCAN."], "in_general": "The crystal is strained slightly along each independent direction, in the hybrid that relaxed it and its own magnetic order. Each cell's atoms are relaxed on a coarse k-mesh, and r²SCAN's change of stress on a fine one corrects for that, except in a magnetic or correlated insulator, or where a strain nearly closes r²SCAN's gap. The moduli are Hill's means at 0 K. The DFT code relaxes the crystal and each strained cell's atoms, and gives the stresses. Our own scripts combine them and fit the constants."}, "notes": ["The DFT code strained the relaxed crystal in r²SCAN0. Its stresses are corrected for a coarse k-mesh by runs of r²SCAN."], "structure": {"cell": {"a": 4.434}, "sites": [["Rb", "1a", 0, 0, 0], ["Ca", "1b", 0.5, 0.5, 0.5], ["F", "3c", 0, 0.5, 0.5]], "relaxed_in": "r²SCAN0", "starting_structure": "a measured one from the Crystallography Open Database"}, "values": {"bulk_modulus_in_GPa": 57, "shear_modulus_in_GPa": 31, "Young's_modulus_in_GPa": 78}, "notes_on_the_results": {"notes": ["Elastic constants in GPa (atoms relaxed under strains of about 1%): C₁₁ = 125, C₁₂ = 22.4, C₄₄ = 21.3.", "A polycrystal, by Hill's mean: bulk modulus 56.7 GPa, shear modulus 30.6 GPa, Young's modulus 77.8 GPa, Poisson's ratio 0.27.", "Held at the hybrid's lattice and not its own, and with its atoms relaxed, r²SCAN gives a bulk modulus of 57.8 GPa and a shear modulus of 30.4 GPa."]}, "run_times": {"this_calculation": ["r²SCAN relaxation in a fixed cell for the elastic constants, 3 runs (5 atoms, 256 k-points, 1 step): 6 to 7 s each on 4 vCPUs (Intel Xeon), summing to 20 s.", "r²SCAN0 relaxation in a fixed cell for the elastic constants, 2 runs (5 atoms, 32 k-points, 1 step): 5 to 6 s each on 16 vCPUs.", "r²SCAN single point for the elastic constants, 4 runs (5 atoms): from 3 s (32 k-points) to 5 s (256 k-points) on 4 vCPUs (Intel Xeon), summing to 16 s.", "Together these used 5.3 vCPU-minutes."]}}